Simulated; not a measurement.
{"formula": "CsAgV2Cl8", "space_group": "P-3", "property": "Bader charges", "method": {"name": "r²SCAN+U+rVV10 (U = 1 eV on V), with Bader's analysis of the density", "program": "our DFT code", "known_error": "In our tests on over 100 crystals, our DFT code's and VASP's mean charges of an element differed by 0.01 e in the median, and by about 0.3 e at most, in perchlorates, where our DFT code's match a calculation with all the electrons."}, "notes": ["A Bader charge is not an oxidation state: in a salt it's usually smaller, and in an alloy it also counts how the atoms share the space.", "Our own script averages the atoms' charges, and gives any maximum of the density on a bond between two like atoms of a non-metal or metalloid to those atoms.", "The remaining notes are on the crystal's structure and ground state.", "In our tests on five chlorides and bromides, the gap in r²SCAN with a U was up to 1.5 eV too narrow.", "r²SCAN+U+rVV10 can choose the wrong magnetic order, or give one to a crystal that really has none."], "caution": "The crystal's structure or ground state is in some doubt; see the notes after the results.", "values": {"mean_charges_e": {"Cs": 0.88, "Ag": 0.66, "V": 1.73, "Cl": -0.63}, "mean_basin_volumes_Å3": {"Cs": 37.3, "Ag": 18.8, "V": 11.2, "Cl": 31.6}}, "structure": {"cell": {"a": 6.446, "c": 9.212}, "sites": [["Cs", "1a", 0, 0, 0], ["Ag", "1b", 0, 0, 0.5], ["V", "2d", "1/3", "2/3", 0.2575], ["Cl", "2d", "1/3", "2/3", 0.0153], ["Cl", "6g", -0.0036, 0.3351, 0.3246]], "relaxed_in": "r²SCAN+U+rVV10 (U = 1 eV on V)", "starting_structure": "a calculated one from the Alexandria database"}, "ground_state": {"method": "r²SCAN+U+rVV10", "program": "our DFT code", "energy_above_hull_meV_per_atom": 89, "magnetic_order": "ferromagnetic", "kind_of_order_is_decided_in_this_method": false}, "notes_on_the_results": {"notes": ["The remaining notes are on the crystal's structure and ground state.", "The magnetic order is undecided, since the lowest states are too close to rank with confidence.", "The gap depends on the order: in r²SCAN+U+rVV10 and on the same k-points, another state, with opposed spins and no net moment, has a gap that is 0.17 eV wider."]}, "run_times": {"this_property": ["Our DFT code, r²SCAN+U+rVV10 single point with Bader charges (12 atoms, 150 k-points, spin-polarised): 24 s on 16 vCPUs (Intel Xeon)."]}}